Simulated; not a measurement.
{"formula": "Ag2Cd(CO3)2", "space_group": "R-3", "property": "band gap", "method": {"name": "HSE06, without phonons or spin–orbit coupling, but for the values that name the coupling", "program": "dft", "known_error": "In our tests on 80 compounds of Cu or Ag, HSE06 missed the measured gap by 0.35 eV on average, and was usually too narrow."}, "notes": ["Coordinates of k are in the reciprocal axes of the conventional cell."], "structure": {"cell": {"a": 5.118, "c": 17.709}, "sites": [["Ag", "6c", 0, 0, 0.1933], ["Cd", "3a", 0, 0, 0], ["C", "6c", 0, 0, 0.4108], ["O", "18f", 0.0441, 0.2707, 0.5882]], "relaxed_in": "r²SCAN", "starting_structure": "a calculated one, made by putting other elements into a structure from the Materials Project or the Crystallography Open Database and relaxing it with the learned potential PET-OMat"}, "values": {"band_gap_eV": 3.07, "gap_type": "indirect", "valence_top_at": "zone-boundary point k = (0, 0.5, 1)", "conduction_bottom_at": "Γ", "least_direct_gap_eV": 3.62, "least_direct_gap_at": "Γ", "band_gap_with_spin_orbit_eV": 3.06}, "ground_state": {"method": "r²SCAN", "program": "dft", "energy_above_hull_meV_per_atom": 37, "band_gap_eV": 1.76, "magnetic_order": "none"}, "notes_on_the_results": {"notes": ["The gap with spin–orbit coupling is HSE06's, less the 0.01 eV that the coupling takes from the gap in r²SCAN on this structure."]}, "run_times": {"this_property": ["HSE06 single point with band energies (11 atoms, 81 k-points, bands at 3 k-points): 25 s on 16 vCPUs (AMD EPYC).", "r²SCAN+SOC single point with band energies (11 atoms, 81 k-points, with a search for the band edges over many further k-points): 6 s on 16 vCPUs (AMD EPYC).", "Together these used 8.3 vCPU-minutes.", "Of these, the runs added for a study of the band edges with spin–orbit coupling (methods run: r²SCAN+SOC) used 96 vCPU-seconds.", "A calculation may also rest on runs that weren't added for it."]}}